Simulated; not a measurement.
{"formula": "Cs2BeSnTe4", "space_group": "Fddd", "property": "Bader charges", "method": {"name": "r²SCAN+rVV10, with Bader's analysis of the density", "program": "our DFT code", "known_error": "In our tests on over 100 crystals, our DFT code's and VASP's mean charges of an element differed by 0.01 e in the median, and by about 0.3 e at most, in perchlorates, where our DFT code's match a calculation with all the electrons."}, "notes": ["A Bader charge is not an oxidation state: in a salt it's usually smaller, and in an alloy it also counts how the atoms share the space.", "Our own script averages the atoms' charges, and gives any maximum of the density on a bond between two like atoms of a non-metal or metalloid to those atoms.", "The values leave out spin–orbit coupling.", "The remaining notes are on the crystal's structure and ground state.", "The gap in r²SCAN+rVV10 is typically 20 to 30% too narrow, by our tests.", "With spin–orbit coupling a gap in r²SCAN+rVV10 is usually too narrow, so it needn't be nearer the real one than the gap without."], "values": {"mean_charges_e": {"Cs": 0.8, "Be": 1.54, "Sn": 0.84, "Te": -0.99}, "mean_basin_volumes_Å3": {"Cs": 41.7, "Be": 3.3, "Sn": 24.5, "Te": 52.9}}, "structure": {"origin_choice": 2, "cell": {"a": 6.671, "b": 14.556, "c": 26.598}, "sites": [["Cs", "16g", 0.125, 0.125, 0.3084], ["Be", "8a", 0.125, 0.125, 0.125], ["Sn", "8b", 0.125, 0.125, 0.625], ["Te", "32h", 0.0997, 0.2802, 0.4305]], "relaxed_in": "r²SCAN+rVV10", "starting_structure": "a calculated one from the Alexandria database"}, "ground_state": {"method": "r²SCAN+rVV10", "program": "our DFT code", "energy_above_hull_meV_per_atom": 43, "magnetic_order": "none"}, "run_times": {"this_property": ["Our DFT code, r²SCAN+rVV10 single point with Bader charges (16 atoms, 81 k-points): 34 s on 16 vCPUs (Intel Xeon)."]}}